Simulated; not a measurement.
{"formula": "CsTlMgBr4", "space_group": "P2_1/m", "property": "band gap", "method": {"name": "HSE06, without phonons or spin–orbit coupling, but for the values that name the coupling", "program": "dft", "known_error": "In our tests on ten halides of Tl or Pb, HSE06 without spin–orbit coupling missed the measured gap by 0.3 eV on average, either way."}, "notes": ["HSE06's band edges were sought on its k-mesh, at points where the ground state's bands lie at or near their edges, and where its own levels pointed to a narrower gap. So a place that symmetry doesn't fix is usually taken from those bands, and is only rough.", "The change that spin–orbit coupling makes to the gap is from HSE06 made self-consistent with it.", "In our tests on five halides of Tl or Pb, HSE06's gap with the coupling was 0.4 to 1.0 eV narrower than the measured one.", "Coordinates of k are in the reciprocal axes of the conventional cell."], "caution": "The crystal's structure or ground state is in some doubt; see the notes after the results.", "structure": {"cell": {"a": 6.758, "b": 7.545, "c": 10.448, "beta": 112.83}, "sites": [["Cs", "2e", 0.1706, 0.25, 0.4089], ["Tl", "2e", 0.319, 0.25, 0.9771], ["Mg", "2e", 0.6826, 0.25, 0.7917], ["Br", "2e", 0.9065, 0.25, 0.6544], ["Br", "2e", 0.8852, 0.25, 0.0476], ["Br", "4f", 0.5539, 0.0132, 0.2671]], "relaxed_in": "r²SCAN+rVV10", "starting_structure": "a calculated one from the Alexandria database"}, "values": {"band_gap_eV": 4.46, "gap_type": "indirect", "valence_top_at": "zone-boundary point k = (0.5, 0, 0)", "conduction_bottom_at": "near k = (0.5, 0.32, 0)", "least_direct_gap_eV": 4.51, "least_direct_gap_at": "near k = (0.5, 0.27, 0)", "band_gap_with_spin_orbit_eV": 4.1, "least_direct_gap_with_spin_orbit_eV": 4.15}, "ground_state": {"method": "r²SCAN+rVV10", "program": "dft", "energy_above_hull_meV_per_atom": 49, "band_gap_eV": 3.95, "band_gap_with_spin_orbit_eV": 3.57, "magnetic_order": "none"}, "notes_on_the_results": {"notes": ["At their nearest, the two edges' k-points lie 0.26 Å⁻¹ apart.", "The remaining notes are on the crystal's structure and ground state.", "The crystal's relaxation moved far from the starting structure."]}, "run_times": {"this_property": ["HSE06 single point with band energies, 2 runs (14 atoms, 12 k-points): 9 s (bands at 3 k-points) and 12 s (bands at 9 k-points) on 16 vCPUs (AMD EPYC).", "HSE06+SOC single point with band energies (14 atoms, 12 k-points, bands at 3 k-points): 26 s on 32 vCPUs (AMD EPYC).", "Together these used 19 vCPU-minutes."]}}